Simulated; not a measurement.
{"formula": "Mg2Sn", "space_group": "Fm-3m", "property": "point defect", "of": {"defect": "interstitial Mg"}, "method": {"name": "r²SCAN supercell at one k-point, searched from several starting structures in PBEsol, corrected for its size, and set against HSE06's band edges", "program": "VASP 6.6.1, with our DFT code for the band edges and the permittivity, and pydefect 0.10.1 for the correction"}, "notes": ["Charges from +2 to 0 were calculated, in a supercell of 48 atoms whose images lie 11.7 Å apart. There, at one mean-value k-point, away from Γ, VASP relaxed four defect structures with PBEsol, and then, with r²SCAN, the best at each charge that the defect held. A relaxation stops, often at its first step in the second functional, once it is predicted to gain under 4 meV more in the first or 8 meV in the second, and that gain is counted. One that runs out of steps may have up to 50 meV left. The size correction (after Kumagai and Oba) uses a static permittivity of 22.", "Aligned by the mean electrostatic potential, HSE06's valence-band top lies 0.12 eV below r²SCAN's, and its conduction-band bottom 0.10 eV below r²SCAN's, whose gap is 0.17 eV with the supercell's settings. Unless it is said below, a deep level stays put while those edges move, so its depth changes by that edge's shift.", "Only the nearest neighbours are listed, so longer bonds may be left out.", "The values leave out spin–orbit coupling.", "The remaining notes are on the crystal's structure and ground state.", "With spin–orbit coupling a gap in r²SCAN is usually too narrow, so it needn't be nearer the real one than the gap without."], "caution": "Some of these results are doubtful; see the notes after them.", "values": {"host_band_gap_eV": 0.2, "stable_charges": [2, 1, 0], "further_charges_may_be_stable": true, "transition_levels": [{"charges": "+2/+1", "above_valence_band_eV": 0.17, "below_conduction_band_eV": 0.03, "kind": "shallow donor"}, {"charges": "+1/0", "above_valence_band_eV": 0.19, "below_conduction_band_eV": 0.01, "kind": "shallow donor"}], "formation_energy_with_fermi_level_at_valence_band_top_eV": {"+2": 0.73, "+1": 0.9, "0": 1.09}, "formation_energy_with_fermi_level_in_mid_gap_eV": 0.93, "growth_for_these_energies": {"favours_the_defect": "most", "chemical_potentials_from_elements_at_0_K_eV": {"Mg": 0.0}, "in_equilibrium_with": ["elemental Mg"]}, "opposite_growth": {"chemical_potentials_from_elements_at_0_K_eV": {"Mg": -0.39}, "in_equilibrium_with": ["elemental Sn"], "adds_to_formation_energy_eV": 0.39}}, "structure": {"cell": {"a": 6.76}, "sites": [["Mg", "8c", 0.25, 0.25, 0.25], ["Sn", "4a", 0, 0, 0]], "relaxed_in": "r²SCAN", "starting_structure": "a measured one from the Crystallography Open Database"}, "ground_state": {"method": "r²SCAN", "program": "our DFT code", "energy_above_hull_meV_per_atom": 0, "magnetic_order": "none"}, "notes_on_the_results": {"notes": ["The level (+2/+1) is shallow: no deeper state of its electron was found by a search that began in PBEsol, and a hydrogen-like model with a calculated band mass of 0.24 free-electron masses binds it by roughly 0.027 eV. The level (+1/0) is shallow: no deeper state of its electron was found by a search that began in PBEsol, and a hydrogen-like model with a calculated band mass of 0.24 free-electron masses binds it by under 0.01 eV.", "At a charge of +2, it has 8 Mg at 3.05 Å and 6 Sn at 3.28 to 3.33 Å.", "No run was made at a negative charge, since the search stops where PBEsol shows no level of the defect's own for more electrons, so such a state isn't ruled out.", "The remaining notes are on the crystal's structure and ground state.", "In r²SCAN, a gap as narrow as this crystal's is often half the real one, or less."], "on_the_method": {"known_error": "This sort of defect wasn't checked systematically, but donors' levels deeper than 0.1 eV were 0.4 eV from measured ones on average, and anion vacancies' 0.6 eV; formation energies were 0.5 eV off for Schottky and Frenkel pairs, nearly all in halides, and a like calculation of neutral oxygen vacancies was 0.8 eV off."}}, "run_times": {"this_property": ["Our DFT code, r²SCAN single point (3 atoms, 5×5×5 k-mesh): 3 s on 4 vCPUs (Intel Xeon 6975P-C).", "Our DFT code, HSE06 single point with band energies (3 atoms, 6×6×6 k-mesh, bands at 2 k-points): 15 s on 16 vCPUs (Intel Xeon).", "Our DFT code, r²SCAN single point with band energies (3 atoms, 6×6×6 k-mesh, bands at 4 k-points): 3 s on 4 vCPUs (AMD EPYC).", "Our DFT code, r²SCAN DFPT Γ-point phonons, permittivity and Born charges with their ground state (3 atoms, 6×6×6 k-mesh, 9×9×9 k-mesh for the density and further k-points of its own for the field's response): 38 s on 4 vCPUs (AMD EPYC).", "pydefect, finite-size charge corrections, 4 runs: 2 to 3 s each on 4 vCPUs (AMD EPYC), summing to 11 s.", "Its runs, timed or not, include those on the perfect crystal, and any on an element, but not those behind its hull of competing phases."]}}